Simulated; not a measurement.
{"formula": "Ba2AgP", "space_group": "R3m", "property": "effective masses", "method": {"name": "r²SCAN+rVV10 without spin–orbit coupling or phonons, as the bare bands' conductivity masses, averaged over each edge's carriers at 300 K", "program": "The DFT code and BoltzTraP2 26.3.1", "known_error": "In our tests against HSE06 with spin–orbit coupling, r²SCAN's mean masses were 8% off for the electrons of 12 semiconductors and 13% off for the holes of nine, which were mostly too light."}, "notes": ["A carrier's mass is the harmonic mean over directions.", "The distance to the next band is the least at one k-point, among the states within 0.1 eV of the edge.", "Coordinates of k are in the reciprocal axes of the conventional cell."], "caution": "The crystal's structure or ground state is in some doubt; see the notes after the results.", "values": {"electron_mass_mₑ": 0.46, "electron_masses_by_direction_mₑ": {"in the ab plane": 0.4, "along c": 0.65}, "electron_density_of_states_mass_mₑ": 0.95, "effective_density_of_conduction_states_at_300_K_per_cm3": 2.3e+19, "conduction_bottom_at": "zone-boundary point k = (0, 0.5, 1)", "distance_to_the_next_conduction_band_eV": 0.91, "hole_mass_mₑ": 1.7, "hole_masses_by_direction_mₑ": {"in the ab plane": 1.7, "along c": 1.7}, "hole_density_of_states_mass_mₑ": 6.3, "effective_density_of_valence_states_at_300_K_per_cm3": 3.9e+20, "valence_top_at": "near k = (0.22, 0.2, 1.42)", "distance_to_the_next_valence_band_eV": 0.05}, "structure": {"cell": {"a": 4.633, "c": 24.242}, "sites": [["Ba", "3a", 0, 0, 0], ["Ba", "3a", 0, 0, 0.1932], ["Ag", "3a", 0, 0, 0.4318], ["P", "3a", 0, 0, 0.5958]], "relaxed_in": "r²SCAN+rVV10", "starting_structure": "a calculated one from the Alexandria database"}, "ground_state": {"method": "r²SCAN+rVV10", "program": "dft", "energy_above_hull_meV_per_atom": 136, "magnetic_order": "none"}, "notes_on_the_results": {"notes": ["The remaining notes are on the crystal's structure and ground state.", "At its size, the gap in r²SCAN+rVV10 is typically 20 to 40% too narrow, by our tests, and can be under half the real one."]}, "run_times": {"this_property": ["r²SCAN+rVV10 single point with band energies, 3 runs (4 atoms, 196 k-points): from 8 s (bands at 48 k-points) to 45 s (bands at 83 k-points) on 4 vCPUs (Intel Xeon), summing to 62 s.", "r²SCAN+rVV10 single point with band energies, 4 runs (4 atoms, 196 k-points): from 6 s (bands at 261 k-points) to 29 s (bands at 320 k-points) on 16 vCPUs (Intel Xeon), summing to 87 s.", "BoltzTraP2, band interpolation and Boltzmann transport (4 atoms, 4 bands, 604 irreducible k-points): 30 s on 4 vCPUs (AMD EPYC).", "Together these used 29 vCPU-minutes."]}}